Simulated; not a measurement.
{"formula": "Pr6Fe13Au", "space_group": "I4/mcm", "property": "magnetic ground state among collinear orders", "method": {"name": "r²SCAN", "program": "our DFT code", "known_error": "On metals of V to Ni other than oxides and halides in our tests, it told rightly whether a magnet has a net moment or is an antiferromagnet in 82 of 96, made strong magnets' net moments 14% too large on average, and gave moments to 13 of 22 that have no magnetic order. Its competing phases and elements may have used any of our builds. Put on one zero, their energies agreed within 0.13 meV per atom in nine of ten, but about one magnetic run in fifty ended in another state."}, "notes": ["The moments are spins alone, and a site's is that within a sphere whose radius is about 0.4 of its atom's shortest bond.", "A label such as Pr1 counts that element's sites, in the structure's order.", "Pr is calculated as trivalent, with its 4f electrons held in the core, so their moment and levels are left out. Its PAW file is pslibrary's, regenerated with an added f projector that was set by agreement with VASP.", "r²SCAN puts the magnetic metals Cr, Fe and Co too low in energy beside many of their compounds, so one that has been made can seem unstable, most of all where that element is among its competing phases.", "Plain r²SCAN's moments in the antiferromagnetic metals that we tested were about right where the measured ones are large, but 1 to 2 μB too high where those are about 2 μB or less. Plain r²SCAN also gives moments, small or large, to many metals that have no magnetic order.", "It has no run with spin–orbit coupling, since our DFT code can't add it with our PAW files that hold 4f electrons in the core, and we run VASP with it for magnetic cells of at most 48 atoms, where this one has 80."], "caution": "Some of these results are doubtful; see the notes after them.", "structure": {"cell": {"a": 8.142, "c": 23.02}, "sites": [["Pr", "8f", 0, 0, 0.1117], ["Pr", "16l", 0.1613, 0.6613, 0.19], ["Fe", "4d", 0, 0.5, 0], ["Fe", "16k", 0.0678, 0.207, 0], ["Fe", "16l", 0.115, 0.615, 0.4067], ["Fe", "16l", 0.1774, 0.6774, 0.0589], ["Au", "4a", 0, 0, 0.25]], "relaxed_in": "r²SCAN", "starting_structure": "a calculated one from the Materials Project"}, "values": {"magnetic_order_without_4f_moments": "antiferromagnetic", "kind_of_order_is_decided_in_this_method": false, "net_moment_without_4f_moments_μB_per_formula_unit": 0.0, "site_moments_without_4f_moments_μB": {"Pr1": [0.33, -0.33], "Pr2": [0.25, -0.25], "Fe1": [2.53, -2.53], "Fe2": [2.79, -2.79], "Fe3": [2.91, -2.91], "Fe4": [2.73, -2.73]}, "list_of_orders": [{"order": "the ground state's order (spins opposed in none of the Fe1–Fe2 pairs at 2.44 Å, none of the Fe1–Fe4 pairs at 2.45 Å, none of the Fe3–Fe4 pairs at 2.52 Å and all of the Fe3–Fe3 pairs at 7.56 Å)", "energy_meV_per_magnetic_atom": -2.3}, {"order": "parallel spins", "energy_meV_per_magnetic_atom": 0}, {"order": "spins opposed in none of the Fe1–Fe2 pairs at 2.44 Å, none of the Fe1–Fe4 pairs at 2.45 Å, all of the Fe3–Fe4 pairs at 2.52 Å and none of the Fe3–Fe3 pairs at 7.56 Å", "energy_meV_per_magnetic_atom": 225}, {"order": "spins opposed in all of the Fe1–Fe2 pairs at 2.44 Å, none of the Fe1–Fe4 pairs at 2.45 Å, all of the Fe3–Fe4 pairs at 2.52 Å and none of the Fe3–Fe3 pairs at 7.56 Å", "energy_meV_per_magnetic_atom": 247}]}, "ground_state": {"method": "r²SCAN", "program": "our DFT code", "energy_above_hull_meV_per_atom": 38}, "notes_on_the_results": {"notes": ["By their coarse meshes of k-points, the list's energies can be several meV off.", "The magnetic order is undecided, since the lowest states are too close to rank with confidence. One of them has a net moment of 30.9 μB per formula unit, and the values are for another. Spins are parallel out to 7.43 Å, and opposed in all of the Fe3–Fe3 pairs at 7.45 Å and in none of the Fe3–Fe4 pairs at 7.53 Å.", "This is the lowest state found from 31 collinear starts. The list's distances and energies, per Fe, are from rougher runs with fewer k-points, on the structure relaxed from parallel spins. With the two compared states relaxed and with the full k-points, this state lies 3.0 meV per Fe below parallel spins. The list leaves out further states, from +229 up."]}}